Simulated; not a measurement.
{"formula": "Sc3MgRh2", "space_group": "P4/mmm", "property": "Bader charges", "method": {"name": "r²SCAN, with Bader's analysis of an all-electron density by linearised augmented plane waves (LAPW), on the structure that was relaxed by PAW", "program": "The DFT code, after a first analysis in the DFT code", "known_error": "LAPW is used since a first analysis by PAW showed a very flat density between the atoms. There a small change of the density can create, remove or multiply the electrons outside the atoms, and the DFT code warns that even a small error or strain can change an atom's charge by over 1 e. We give no figure for LAPW's own error, and these values are for one functional, one volume and one k-mesh, and for its default basis. A larger basis can still change or remove a faint maximum."}, "notes": ["Sites are numbered by element in the order of the structure's list, and are given only where an element's atoms differ by 0.05 e or more.", "A Bader charge is not an oxidation state: in a salt it's usually smaller, and in an alloy it also counts how the atoms share the space.", "Our own script averages the atoms' charges, and gives any maximum of the density on a bond between two like atoms of a non-metal or metalloid to those atoms.", "Electrons between the atoms, as in an electride, count as an atom's unless the density has a maximum there."], "structure": {"cell": {"a": 3.241, "c": 10.76}, "sites": [["Sc", "1a", 0, 0, 0], ["Sc", "2g", 0, 0, 0.2943], ["Mg", "1d", 0.5, 0.5, 0.5], ["Rh", "2h", 0.5, 0.5, 0.1528]], "relaxed_in": "r²SCAN", "starting_structure": "a calculated one, made by putting other elements into a structure from the Materials Project or the Crystallography Open Database and relaxing it with the learned potential PET-OMat"}, "values": {"mean_charges_e": {"Sc": 1.44, "Mg": -0.16, "Rh": -2.08}, "charges_of_unlike_sites_e": {"Sc1": 1.59, "Sc2": 1.36}, "mean_basin_volumes_Å3": {"Sc": 12.1, "Mg": 22.1, "Rh": 27.3}}, "ground_state": {"method": "r²SCAN", "program": "dft", "energy_above_hull_meV_per_atom": 4, "magnetic_order": "none"}, "notes_on_the_results": {"notes": ["LAPW finds no maxima of the density that belong to no atom, but a small change of the density could create some.", "A run by PAW on the same build, with a cutoff of 700 eV, has no electrons outside the atoms, and the same charges within 0.01 e."]}, "run_times": {"this_property": ["r²SCAN single point with Bader charges (6 atoms, 726 k-points): 17 s on 4 vCPUs (AMD EPYC).", "r²SCAN all-electron LAPW single point with Bader charges (6 atoms, 726 k-points): 60 s on 4 vCPUs (Intel Xeon).", "r²SCAN single point with Bader charges (6 atoms, 726 k-points, 700 eV cutoff): 16 s on 4 vCPUs (Intel Xeon).", "Together these used 6.2 vCPU-minutes."]}}